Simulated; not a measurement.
{"property": "adsorption energy beyond DFT", "adsorbate": "HF", "adsorbate_name": "hydrogen fluoride", "adsorbate_formula": "HF", "surface": "bare Ir(111)", "series": ["Adsorption of the hydrides of C, N, O and F on bare Ir(111), changing the element", "Adsorption of the hydrogen halides on bare Ir(111), changing the halogen", "Adsorption of fluorinating gases on bare Ir(111), changing the gas", "Adsorption of HF on the close-packed faces of bare metals, changing the metal"], "definition": "The energy of the slab with one adsorbate, less those of the relaxed clean slab and the free adsorbate, so that a negative one means binding. It has no zero-point, thermal or spin–orbit term.", "slab": "The slab was cut from the bulk crystal, with 4 atomic layers. The lowest 2 are held at the bulk's places. Its cell has 64 Ir, and one adsorbate on one side, which is 0.98 per nm².", "structures": "A value beyond DFT is from single points on r²SCAN+rVV10's lattice and structures, and not at its own minimum. The structure with the adsorbate is the lowest found in which it stays whole, from poses that learned potentials proposed. No atom of it is within bonding distance of the surface, and it has no ordinary hydrogen bond.", "methods": {"RPA": "Exact exchange and the RPA's correlation on PBEsol's orbitals, with PAW, cutoffs of 570 eV for the orbitals and 200 eV for the response, and the DFT code's own corrections for that cutoff and for the mesh. It takes the whole slab, without spin, in a cell 22 Å high, with a shifted 2×2 mesh, and the free adsorbate in a box. The slab has Fermi–Dirac smearing of 0.1 eV.", "the functionals": "Plane-wave PAW DFT, with a dipole correction and Gaussian smearing of 0.2 eV, extrapolated to none. r²SCAN+rVV10 relaxed the slabs at a cutoff of 570 eV with a shifted 2×2 mesh, and their energies are single points with a shifted 3×3 mesh. rev-vdW-DF2 and vdW-DF2 each relaxed the lowest structure and its references again, with no search of its own (so a looser form may be lower in it) and with the slab scaled to its own lattice, at 510 eV (570 for vdW-DF2). The free adsorbate is in a box, at Γ with 0.01 eV of smearing. The DFT code's cutoffs are the middle of a smooth edge, and its single points have its search for lower electronic states. The slab's runs have no spin."}, "known_errors": {"beyond DFT": "This sort of face and adsorbate is unchecked against measurements. Against 16 measured energies of NH₃ and small organic molecules on Cu, Ag, Au and Pt, RPA erred by 0.12 eV (18%) on average, and missed our marks for changes between like cases; r²SCAN+rVV10 erred by 0.22 eV (31%) in the same cases. In tests of convergence alone, a finer mesh or a higher response cutoff moved the RPA by 0.01 eV (1%) on average.", "the functionals": "Against 16 measured energies of NH₃ and small organic molecules on Cu, Ag, Au and Pt, r²SCAN+rVV10 failed our check. It missed them by 0.22 eV on average (31% of their mean), always binding too strongly, and changes between like cases by 0.22 eV (42%). The other methods' errors in the energies were 11% in rev-vdW-DF2, 34% in vdW-DF2 and 55% in RPBE (4 cases). None of those adsorbates had F. Against the RPA on its own structures, on Cu, Ru, Mo and TiN, r²SCAN+rVV10 bound molecules more strongly by 0.42 eV on average (44%, in 38 cases), and atoms and radicals by 0.45 eV (12%, in 17). rev-vdW-DF2 did so by 21% and 13%. In 70 random cases, two searches that were at least as thorough as this one differed by over 0.05 eV in five (by up to 1.2 eV, or about 50%), and in a sixth only one of them found a minimum with the molecule whole. So a lower structure is missed in a few per cent or more. In 25 cases, 1.3 to 2 times the area moved the energy by 0.02 eV on average (1%), and 0.19 at most. On ten metallic faces two more held layers moved CO's and O's energies by 0.06 eV on average (2%), and by 0.13 at most. "}, "adsorption_energy_eV": {"RPA": -0.02, "r²SCAN+rVV10": -0.23, "rev-vdW-DF2": -0.17, "vdW-DF2": -0.15}, "agreement": "All the methods agree on the sign.", "structure": {"about": "In Å, from the slab's nearest atom, with z along the outward normal.", "cell_ang": [[10.844, 0.0, 0.0], [-5.422, 9.391, 0.0], [0.0, 0.0, 24.0]], "adsorbate": ["F 0.01 0.36 2.71", "H 0.01 1.25 2.42"], "nearest_atoms_of_the_slab": ["Ir 0.00 0.00 0.00", "Ir 1.36 2.36 -0.01", "Ir -1.36 2.36 -0.01", "Ir 2.72 0.01 -0.01", "Ir -2.72 0.01 -0.01", "Ir 1.36 -2.34 -0.01", "Ir -1.36 -2.34 -0.01", "Ir 0.00 4.70 0.00", "Ir 1.35 0.79 -2.17", "Ir -1.35 0.79 -2.17"]}, "run_times": ["the RPA on PBEsol's orbitals, in the DFT code, 2 runs (64 to 66 atoms): 178 s each on one H200.", "the RPA on PBEsol's orbitals, in the DFT code (2 atoms): 12 s on one H100."]}